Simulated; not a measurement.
{"formula": "Ba2ScNbS6", "space_group": "R-3m", "property": "Bader charges", "method": {"name": "r²SCAN, with Bader's analysis of the density", "program": "our DFT code", "known_error": "In our tests on over 100 crystals, our DFT code's and VASP's mean charges of an element differed by 0.01 e in the median, and by about 0.3 e at most, in perchlorates, where our DFT code's match a calculation with all the electrons."}, "notes": ["Sites are numbered by element in the order of the structure's list, and are given only where an element's atoms differ by 0.05 e or more.", "A Bader charge is not an oxidation state: in a salt it's usually smaller, and in an alloy it also counts how the atoms share the space.", "Our own script averages the atoms' charges, and gives any maximum of the density on a bond between two like atoms of a non-metal or metalloid to those atoms."], "caution": "The crystal's structure or ground state is in some doubt; see the notes after the results.", "values": {"mean_charges_e": {"Ba": 1.58, "Sc": 1.83, "Nb": 2.1, "S": -1.18}, "charges_of_unlike_sites_e": {"Nb1": 2.14, "Nb2": 2.06}, "mean_basin_volumes_Å3": {"Ba": 27.6, "Sc": 9.6, "Nb": 11.5, "S": 28.3}}, "structure": {"cell": {"a": 6.945, "c": 35.301}, "sites": [["Ba", "6c", 0, 0, 0.1274], ["Ba", "6c", 0, 0, 0.2919], ["Sc", "6c", 0, 0, 0.4129], ["Nb", "3a", 0, 0, 0], ["Nb", "3b", 0, 0, 0.5], ["S", "18h", 0.1633, 0.8367, 0.04], ["S", "18h", 0.1656, 0.8344, 0.4588]], "relaxed_in": "r²SCAN", "starting_structure": "a calculated one from the Alexandria database"}, "ground_state": {"method": "r²SCAN", "program": "our DFT code", "energy_above_hull_meV_per_atom": 45, "magnetic_order": "none"}, "notes_on_the_results": {"notes": ["The remaining notes are on the crystal's structure and ground state.", "In r²SCAN, a gap as narrow as this crystal's is often half the real one, or less."]}, "run_times": {"this_property": ["Our DFT code, r²SCAN single point with Bader charges (20 atoms, 108 k-points): 36 s on 4 vCPUs (AMD EPYC)."]}}